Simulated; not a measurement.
{"formula": "In3SiF7", "space_group": "Cm", "property": "surface energy and band edges", "of": {"face": "(0 0 1)", "terminations": ["2 F, with F at 0.22 Å and In at 0.34 Å beneath it as cut", "2 In, with F at 1.20 Å beneath it as cut"]}, "method": {"name": "r²SCAN+rVV10 on a slab", "program": "dft"}, "notes": ["The cut breaks no bond between nearest neighbours.", "The slab's two sides differ, so its energy and stress are their means, and any pair of numbers is in the order of the terminations.", "The slab is bare and stoichiometric. A learned potential (PET-OMat) chose its cut.", "The remaining notes are on the crystal's structure and ground state.", "The gap of a halide in r²SCAN+rVV10 is typically 25 to 35% too narrow, by our tests."], "caution": "Some of these results are doubtful; see the notes after them.", "structure": {"cell": {"a": 7.763, "b": 7.684, "c": 6.874, "beta": 116.73}, "sites": [["In", "2a", 0, 0, 0], ["In", "4b", 0.0281, 0.2422, 0.5516], ["Si", "2a", 0.5291, 0, 0.1073], ["F", "2a", 0.0543, 0, 0.3566], ["F", "2a", 0.3946, 0, 0.2496], ["F", "2a", 0.6687, 0, 0.9796], ["F", "4b", 0.1719, 0.3427, 0.2835], ["F", "4b", 0.3864, 0.1563, 0.9444]], "relaxed_in": "r²SCAN+rVV10", "starting_structure": "a calculated one from the Alexandria database", "slab": {"atoms": 33, "thickness_A": 18.4, "surface_cell": {"a": 5.46, "b": 5.46, "gamma": 90.6}}}, "values": {"mean_surface_energy_J_per_m2": null, "ionisation_energy_eV": null, "electron_affinity_eV": null}, "ground_state": {"method": "r²SCAN+rVV10", "program": "dft", "energy_above_hull_meV_per_atom": 32, "magnetic_order": "none"}, "notes_on_the_results": {"notes": ["As cut, the slab has an electric field inside, from a polar cut or from charge that passes between its sides, and it wasn't relaxed. Another termination of this face needn't have one. Such a field tilts a slab's levels, and makes its energy depend on its thickness. So its figures are unreliable, and none is given as a value."], "on_the_method": {"known_error": "None applies, since it gives no value."}}, "run_times": {"this_property": ["The learned potential PET-OMat, first guess at the structure, which DFT may not use (11 atoms): 10 s on 4 vCPUs (AMD EPYC).", "The learned potential PET-OMat, screening and relaxations of candidate slabs, 5 runs (at most 128 atoms): from 1.7 min (1 face) to 8.2 min (12 faces) on 16 vCPUs (AMD EPYC), summing to 17 min.", "r²SCAN+rVV10 single point, 18 runs: from 7 s (22 atoms, 30 k-points) to 4.3 min (55 atoms, 80 k-points, cell with vacuum) on 16 vCPUs (AMD EPYC), summing to 15 min.", "r²SCAN+rVV10 single point, 6 runs: from 10 s (11 atoms, 60 k-points) to 25 s (22 atoms, 40 k-points) on 4 vCPUs (AMD EPYC), summing to 82 s.", "r²SCAN+rVV10 relaxation in a fixed cell, 2 runs (6 k-points, cell with vacuum, 14 steps): 51 s (44 atoms) and 1.7 min (66 atoms) on 16 vCPUs (AMD EPYC).", "r²SCAN+rVV10 single point with band energies (66 atoms, 8 k-points, bands at 22 k-points, cell with vacuum): 76 s on 16 vCPUs (AMD EPYC).", "r²SCAN+rVV10 single point with band energies, 2 runs (11 atoms, 45 k-points, bands at 1 k-point): 6 to 7 s each on 4 vCPUs (AMD EPYC).", "HSE06 single point with band energies (11 atoms, 45 k-points, bands at 6 k-points): 23 s on 16 vCPUs (AMD EPYC).", "Together these used 9.9 vCPU-hours.", "These runs were for 10 cuts of its faces together."]}}